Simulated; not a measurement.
{"formula": "CuZrF6", "space_group": "P-1", "property": "Bader charges", "method": {"name": "r²SCAN, with Bader's analysis of the density", "program": "our DFT code", "known_error": "In our tests on over 100 crystals, our DFT code's and VASP's mean charges of an element differed by 0.01 e in the median, and by about 0.3 e at most, in perchlorates, where our DFT code's match a calculation with all the electrons."}, "notes": ["A Bader charge is not an oxidation state: in a salt it's usually smaller, and in an alloy it also counts how the atoms share the space.", "Our own script averages the atoms' charges, and gives any maximum of the density on a bond between two like atoms of a non-metal or metalloid to those atoms.", "The remaining notes are on the crystal's structure and ground state.", "r²SCAN can choose the wrong magnetic order, or give one to a crystal that really has none."], "caution": "The crystal's structure or ground state is in some doubt; see the notes after the results.", "structure": {"cell": {"a": 5.218, "b": 5.287, "c": 5.51, "alpha": 62.32, "beta": 89.77, "gamma": 62.03}, "sites": [["Cu", "1a", 0, 0, 0], ["Zr", "1f", 0.5, 0, 0.5], ["F", "2i", 0.1414, 0.1042, 0.2429], ["F", "2i", 0.2386, 0.1133, 0.7524], ["F", "2i", 0.3823, 0.4767, 0.2623]], "relaxed_in": "r²SCAN", "starting_structure": "a calculated one from the Materials Project"}, "values": {"mean_charges_e": {"Cu": 1.49, "Zr": 2.9, "F": -0.73}, "mean_basin_volumes_Å3": {"Cu": 8.8, "Zr": 9.9, "F": 15.6}}, "ground_state": {"method": "r²SCAN", "program": "our DFT code", "energy_above_hull_meV_per_atom": 44, "magnetic_order": "antiferromagnetic"}, "notes_on_the_results": {"notes": ["The remaining notes are on the crystal's structure and ground state.", "The crystal's relaxation began in space group R-3 with 8 atoms in the primitive cell, and didn't keep that symmetry.", "Without a U, the gap in r²SCAN of a compound with moments on an open d shell can be several times too narrow."]}, "run_times": {"this_property": ["Our DFT code, r²SCAN single point with Bader charges (16 atoms, 168 k-points, spin-polarised): 35 s on 16 vCPUs (AMD EPYC)."]}}